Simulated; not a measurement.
{"formula": "Cr2Ni6Ir", "space_group": "Fmmm", "property": "altermagnetism and spin splitting", "method": {"name": "r²SCAN", "program": "dft", "known_error": "Its classing of a given order agreed with a second analysis for all 137 antiferromagnets in our tests, so it is as sure as the calculated order and structure."}, "notes": ["In the calculated order, spins are opposed in all of the Cr–Cr pairs at 2.59 Å and in none at 3.54 Å. The real crystal's pattern can be another.", "The values leave out spin–orbit coupling.", "The remaining notes are on the crystal's structure and ground state.", "r²SCAN puts the magnetic metals Cr, Fe and Co too low in energy beside many of their compounds, so one that has been made can seem unstable, most of all where that element is among its competing phases.", "r²SCAN can give a metal moments that are too large, or that the real one lacks, and can choose the wrong order."], "structure": {"cell": {"a": 3.616, "b": 10.531, "c": 10.796}, "sites": [["Cr", "8i", 0, 0, 0.3358], ["Ni", "8h", 0, 0.3298, 0], ["Ni", "16m", 0, 0.1688, 0.1682], ["Ir", "4a", 0, 0, 0]], "relaxed_in": "r²SCAN", "starting_structure": "a calculated one from the Alexandria database"}, "values": {"is_altermagnet": false, "largest_spin_moment_within_a_sphere_μB": 2.46}, "ground_state": {"method": "r²SCAN", "program": "dft", "energy_above_hull_meV_per_atom": 71, "magnetic_order": "antiferromagnetic"}, "notes_on_the_results": {"notes": ["It isn't an altermagnet, since a translation takes one spin's atoms to the other's, which makes the two spins' bands the same at every k-point. None of the orders that were searched is one."]}}